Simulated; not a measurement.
{"formula": "GaNpSn2Br8", "space_group": "P2/m", "property": "refractive index and optical absorption", "method": {"name": "r²SCAN+rVV10 by independent particles, moved to HSE06's gap, without excitons, local fields, phonons or spin–orbit coupling", "program": "dft", "known_error": "We have no test on magnets, and in our tests on 54 other crystals with direct gaps over 1.2 eV, it missed the refractive index measured below the gap by 3% on average."}, "notes": ["Spin–orbit coupling, which is left out, splits a partly filled f shell, and may change the gap and this spectrum markedly.", "The onsets share the error of HSE06's gap. We have no test on such magnets, and in our tests on four magnetic dioxides of actinides HSE06 missed the measured gap by 0.3 eV on average.", "The remaining notes are on the crystal's structure and ground state.", "A partly filled 5f shell has several states in r²SCAN, and a calculation can end in one that is up to 0.1 eV per atom above the lowest, with another gap and another ranking of the magnetic orders.", "The ground state's moments on neptunium are the spins alone, without the orbital moments that spin–orbit coupling brings. The real moments on neptunium, and their order, may be quite different, or they may vanish.", "r²SCAN puts the filled 5f levels of neptunium too high and the empty ones too low, so the real gap may be much wider than r²SCAN's, as it was by 1.5 to 2 eV in our tests of three dioxides.", "With spin–orbit coupling a gap in r²SCAN+rVV10 is usually too narrow, so it needn't be nearer the real one than the gap without.", "r²SCAN+rVV10 can choose the wrong magnetic order, or give one to a crystal that really has none."], "caution": "The crystal's structure or ground state is in some doubt; see the notes after the results.", "values": {"refractive_index_at_long_wavelengths": 2.13, "electronic_permittivity": 4.53, "refractive_index_at_589_nm": 2.24, "refractive_index_at_589_nm_by_polarisation": {"along b": 2.21, "at 19° from c": 2.23, "at 20° from a": 2.27}, "birefringence_at_long_wavelengths": 0.025, "birefringence_at_589_nm": 0.053, "abbe_number": 13, "onset_of_direct_absorption_at_1_per_μm_eV": 3.07, "onset_above_band_gap_eV": 0.42, "onset_of_direct_absorption_at_10_per_μm_eV": 3.76, "direct_absorption_at_589_nm_per_μm": 0, "efficiency_of_an_ideal_solar_cell_0.5_μm_thick_by_direct_absorption_percent": 3.3}, "structure": {"cell": {"a": 6.792, "b": 8.742, "c": 7.021, "beta": 90.92}, "sites": [["Ga", "1a", 0, 0, 0], ["Np", "1b", 0, 0.5, 0], ["Sn", "2l", 0.5, 0.2426, 0.5], ["Br", "2m", 0.2583, 0, 0.6419], ["Br", "2n", 0.2332, 0.5, 0.6588], ["Br", "4o", 0.256, 0.261, 0.1448]], "relaxed_in": "r²SCAN+rVV10", "starting_structure": "a calculated one from the Alexandria database"}, "ground_state": {"method": "r²SCAN+rVV10", "program": "dft", "energy_above_hull_meV_per_atom": 90, "magnetic_order": "antiferromagnetic", "kind_of_order_is_decided_in_this_method": false}, "notes_on_the_results": {"notes": ["Every transition is moved up by 1.09 eV, which makes the least direct gap 2.95 eV, as in HSE06. The band gap in HSE06 is 2.66 eV, and without phonons nothing is absorbed between the two.", "The transition across r²SCAN+rVV10's least direct gap is forbidden or nearly so: its Kane energy 2|p|²/m is under 0.01 eV. The first transition at that point whose mean Kane energy is 1 eV or more lies 1.21 eV higher.", "Some polarisation reaches 1 per μm at 3.06 eV, and at 3.36 eV all of them do, a spread of 0.30 eV. The first polarisation lies at 41° from a and the last along b, 90° apart.", "Up to 10 eV, the mean ε₂, smoothed by 0.1 eV, has peaks of 5.1 at 5.0 eV and 7.1 at 6.3 eV.", "The mean indices, the absorption, its onsets and the efficiency are from n and k averaged over the three principal polarisations, whose permittivities are the eigenvalues of the complex tensor. The electronic permittivity is the mean of those eigenvalues in the static limit, and so needn't be the mean index squared.", "Sunlight (AM1.5G) offers 4.4 mA/cm² above the band gap of 2.66 eV, of which a film 500 nm thick on a mirror, with no reflection at its front, absorbs 1.5 by direct transitions. With only the radiative loss of a perfect absorber with that gap, a film's efficiency would be 3.3%.", "A first run for the spectrum, which isn't listed, settled in another electronic state. It was repeated from the ground state's saved density, and its time includes finding that density again. That density is from an SCF without the optical output, with a smearing of 0.05 eV, starting moments of up to 3.75 μB (the ground state's reach 3.75) and the setting mixing: {negative_modes: turned}. The listed iterations are the optical run's alone. In a magnet one shift for all transitions is crude, and those within an ion's own shell, which colour many such crystals, are missing. With Np, spin–orbit coupling could lower the edge by anything from almost nothing to about 1.2 eV, and no value from this spectrum is corrected for that. If p, d or f levels of Np form a band edge, spin–orbit coupling mixes them, which can brighten a weak or forbidden transition, though not one that parity forbids, and can shrink the spread between polarisations. r²SCAN+rVV10 misplaces the f levels of Np, so the transitions from or to them are unreliable.", "The remaining notes are on the crystal's structure and ground state.", "Against the structure on which the magnetic orders were first compared, the lowest one's relaxation strains the crystal by up to 1.4%."]}, "run_times": {"this_property": ["HSE06 single point with band energies, 2 runs (24 atoms, 12 k-points, bands at 6 k-points, spin-polarised): 16 to 19 min each on 32 vCPUs (Intel Xeon).", "PBEsol+U single point, 2 runs (24 atoms, 4 k-points, spin-polarised): 29 s to 1.7 min each on 4 vCPUs (Intel Xeon).", "PBEsol+U single point (24 atoms, 4 k-points, spin-polarised): 68 s on 16 vCPUs (Intel Xeon).", "PBEsol+U search for the lowest filling of the orbitals (24 atoms, 4 k-points, spin-polarised, light settings): 7.7 min on 4 vCPUs (Intel Xeon).", "r²SCAN+rVV10 single point with independent-particle optics, 2 runs (24 atoms, 60 k-points, spin-polarised): 8.4 min (1 k-point for the optics, 72 empty bands) and 46 min (166 empty bands, k·p interpolation between the k-points) on 16 vCPUs (Intel Xeon).", "Together these used 34 vCPU-hours."]}}